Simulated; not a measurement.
{"formula": "Cs3Y2BiSe6", "space_group": "C2/m", "property": "spin–orbit splittings at the band edges", "method": {"name": "r²SCAN with spin–orbit coupling", "program": "dft", "known_error": "In our tests on 11 semiconductors with no atom heavier than tellurium, r²SCAN's split-off energies were typically 5% under the measured ones (in Carrier and Wei, arXiv:cond-mat/0403409), while its gaps are usually too narrow, and its spin splittings have had only one test against measurement (Sakano et al., arXiv:1205.3005)."}, "notes": ["The bands, and so the gap, were made self-consistent with spin–orbit coupling, with no atom moved.", "The crystal has an inversion, which with time reversal keeps every level twofold, so no band's spins are split.", "Coordinates of k are in the reciprocal axes of the conventional cell.", "The remaining notes are on the crystal's structure and ground state.", "Without spin–orbit coupling, the gap in r²SCAN+rVV10 of a compound of Pb, Bi or Po can be far wider than the real one, as it is in PbTe and Bi₂Te₃.", "With spin–orbit coupling a gap in r²SCAN+rVV10 is usually too narrow, so it needn't be nearer the real one than the gap without."], "structure": {"cell": {"a": 7.367, "b": 12.755, "c": 8.659, "beta": 106.45}, "sites": [["Cs", "2a", 0, 0, 0], ["Cs", "4g", 0, 0.3359, 0], ["Y", "4h", 0, 0.1669, 0.5], ["Bi", "2d", 0, 0.5, 0.5], ["Se", "4i", 0.222, 0, 0.6882], ["Se", "8j", 0.2334, 0.3297, 0.6892]], "relaxed_in": "r²SCAN+rVV10", "starting_structure": "a calculated one from the Alexandria database"}, "values": {"r²SCAN_gap_without_the_coupling_eV": 2.59, "r²SCAN_gap_with_the_coupling_eV": 2.28, "valence_top_at": "near k = (0.22, 0.05, −0.09)", "conduction_bottom_at": "near k = (0.25, 0, −0.17)", "valence_spin_splitting_meV": 0, "valence_spin_splitting_coefficient_α_eV_Å": 0, "conduction_spin_splitting_meV": 0, "conduction_spin_splitting_coefficient_α_eV_Å": 0}, "ground_state": {"method": "r²SCAN+rVV10", "program": "dft", "energy_above_hull_meV_per_atom": 0, "magnetic_order": "none"}, "notes_on_the_results": {"notes": ["Without the coupling, neither edge is a threefold level that lies clear of the other bands, so no split-off energy is given."]}, "run_times": {"this_property": ["r²SCAN single point, 2 runs (12 atoms): 10 s (3×3×3 k-mesh) and 30 s (100 k-points) on 4 vCPUs.", "r²SCAN single point with band energies, 2 runs (12 atoms, 3×3×3 k-mesh): 10 s (bands at 78 k-points) and 10 s (bands at 64 k-points) on 16 vCPUs (AMD EPYC).", "r²SCAN single point with band energies (12 atoms, 3×3×3 k-mesh, bands at 34 k-points): 41 s on 4 vCPUs (Intel Xeon).", "r²SCAN+SOC single point with band energies (12 atoms, 3×3×3 k-mesh, with a search for the band edges over many further k-points): 14 s on 16 vCPUs (AMD EPYC).", "Together these used 14 vCPU-minutes."]}}